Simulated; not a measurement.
{"property": "adsorption energy", "adsorbate": "N2", "adsorbate_name": "nitrogen", "adsorbate_formula": "N2", "surface": "bare Ta(110)", "series": ["Adsorption of light diatomic gases on bare Ta(110), changing the molecule", "Adsorption of N2 on the close-packed faces of bare metals, changing the metal"], "definition": "The energy of the slab with one adsorbate, less those of the relaxed clean slab and the free adsorbate, so that a negative one means binding. It has no zero-point, thermal or spin–orbit term.", "method": "Plane-wave PAW DFT, with a dipole correction and Gaussian smearing of 0.2 eV, extrapolated to none. r²SCAN+rVV10 relaxed the slabs at a cutoff of 570 eV with a shifted 3×3 mesh. rev-vdW-DF2, vdW-DF2 and RPBE each relaxed the lowest structure and its references again, with no search of its own (so a looser form may be lower in it) and with the slab scaled to its own lattice, at 510 eV (570 for vdW-DF2). The free adsorbate is in a box, at Γ with 0.01 eV of smearing. The DFT code's cutoffs are the middle of a smooth edge, and its single points have its search for lower electronic states. The slab's runs have no spin.", "slab": "The slab was cut from the bulk crystal, with 4 atomic layers. The lowest 2 are held at the bulk's places. Its cell has 64 Ta, and one adsorbate on one side, which is 0.81 per nm².", "search": "The learned potential PET-MAD with D3 and another learned potential proposed poses from 208 starts and 24 further moves. DFT took a few steps in 4 trials, and went on to relax 1. The search was for the whole molecule, and didn't look for its reactions, whose products may lie much lower. Starts were put in contact, so a barrier may lie between the gas and a structure here.", "known_errors": "Against 16 measured energies of NH₃ and small organic molecules on Cu, Ag, Au and Pt, r²SCAN+rVV10 failed our check. It missed them by 0.22 eV on average (31% of their mean), always binding too strongly, and changes between like cases by 0.22 eV (42%). The other methods' errors in the energies were 11% in rev-vdW-DF2, 34% in vdW-DF2 and 55% in RPBE (4 cases). Against the RPA on its own structures, on Cu, Ru, Mo and TiN, r²SCAN+rVV10 bound molecules more strongly by 0.42 eV on average (44%, in 38 cases), and atoms and radicals by 0.45 eV (12%, in 17). rev-vdW-DF2 did so by 21% and 13%. In 70 random cases, two searches that were at least as thorough as this one differed by over 0.05 eV in five (by up to 1.2 eV, or about 50%), and in a sixth only one of them found a minimum with the molecule whole. So a lower structure is missed in a few per cent or more. In 25 cases, 1.3 to 2 times the area moved the energy by 0.02 eV on average (1%), and 0.19 at most. On ten metallic faces two more held layers moved CO's and O's energies by 0.06 eV on average (2%), and by 0.13 at most.", "adsorption_energy_eV": {"r²SCAN+rVV10": -3.54, "rev-vdW-DF2": -3.08, "vdW-DF2": -2.13, "RPBE": -2.41}, "agreement": "The 4 functionals agree on the sign. They span 1.41 eV, or 40% of r²SCAN+rVV10's value.", "log10_of_the_desorption_rate_per_s": {"about": "Only an estimate, which takes the binding energy for the barrier. Its prefactor of 1e15 per second is assumed, and could be off by two or three powers of ten. Each 0.1 eV of error in the energy is about another, and r²SCAN+rVV10 mostly binds too strongly, so the true rate is probably higher, and may lie outside the range. A reaction may come first.", "150 °C": {"r²SCAN+rVV10": -27, "range_over_the_functionals": [-27, -10]}, "300 °C": {"r²SCAN+rVV10": -16, "range_over_the_functionals": [-16, -4]}}, "in_r²SCAN+rVV10": {"geometry": {"about": "A bond here is a distance within 0.4 Å of the sum of two covalent radii, or 0.3 Å with H.", "binding": "2 of its N are each bonded to 3 Ta of the surface.", "bonds_to_the_surface": {"adsorbate N to surface Ta": {"ang": [2.05, 2.05, 2.18, 2.18, 2.18, 2.18], "bond_index_ICOBI": [0.71, 0.71, 0.42, 0.42, 0.42, 0.42]}}, "height_of_its_lowest_N_over_the_outermost_Ta_ang": 1.24, "its_most_changed_bonds_free_and_adsorbed_ang": {"N–N": [[1.092, 1.343]]}, "largest_move_in_the_slab_but_for_H_ang": {"Ta": 0.14}, "shortest_distance_to_its_periodic_images_ang": 10.34}, "parts_of_the_energy_eV": {"straining_the_slab": 0.24, "straining_the_adsorbate": 2.74, "joining_the_two_in_those_shapes": -6.52}, "rVV10's_term_within_the_whole_eV": -0.2, "bader_charges_e": {"net_on_the_adsorbate's_atoms": -1.86, "at_its_closest_bonds_before_and_after": {"adsorbate N": [0.0, -0.93], "surface Ta": [-0.13, 0.41]}}, "dipole_of_the_free_adsorbate_debye": 0.0, "work_function_clean_and_covered_eV": [4.98, 4.9], "d_band_centre_of_the_clean_site_from_the_fermi_level_eV": {"Ta": 1.24}, "vibrations": {"about": "Harmonic and unscaled. The slab is fixed. Modes against the surface are rough, and those under 100 cm⁻¹ aren't listed.", "free_per_cm": [2430], "adsorbed_per_cm": [1100, 457, 438, 413, 408, 398], "change_of_zero_point_energy_on_adsorption_eV": 0.05}, "structure": {"about": "In Å, from the slab's nearest atom, with z along the outward normal.", "cell_ang": [[11.41, 0.0, 0.0], [-3.803, 10.757, 0.0], [0.0, 0.0, 24.0]], "adsorbate": ["N 1.40 -0.99 1.13", "N 2.50 -1.77 1.13"], "nearest_atoms_of_the_slab": ["Ta 0.00 0.00 0.00", "Ta 3.90 -2.76 0.00", "Ta 0.99 -2.73 -0.12", "Ta 2.91 -0.02 -0.12", "Ta 1.95 -1.38 -2.38", "Ta 1.99 -5.44 -0.14", "Ta -1.90 -2.69 -0.14", "Ta 1.91 2.69 -0.14", "Ta 5.80 -0.06 -0.14", "Ta -0.91 -1.37 -2.35"]}}, "as_the_other_functionals_relaxed_it": {"rev-vdW-DF2": {"lattice_longer_by_percent": 0.2, "bond_from_its_N_to_Ta_ang": 2.07}, "vdW-DF2": {"lattice_longer_by_percent": 2.7, "bond_from_its_N_to_Ta_ang": 2.11}, "RPBE": {"lattice_longer_by_percent": 1.4, "bond_from_its_N_to_Ta_ang": 2.08}}, "orbital_levels_from_the_vacuum_eV": {"about": "An empty level within 1.2 eV of the vacuum is left out.", "r²SCAN+rVV10": {"free_adsorbate": {"highest_filled": -10.7, "lowest_empty": -1.54}}}, "runs_below": "They are those on the slab with its adsorbate, and any that ran out of memory. The references' had like inputs, and are left out with their warnings. The first steps were stopped after six on purpose, which the DFT code can call a failure.", "run_times": ["relaxations with a learned potential, and not DFT (66 atoms): 17 s on one shared H100.", "search for poses with the learned potential PET-MAD-S 1.6.0 and D3 (66 atoms): 385 s on 16 vCPUs (AMD EPYC).", "run in the DFT code that needed more memory, 7 runs: 187 to 841 s each on 8 vCPUs (AMD EPYC, Intel Xeon).", "r²SCAN+rVV10 first steps from several poses in the DFT code (66 atoms): 1,313 s on 16 vCPUs (AMD EPYC).", "r²SCAN+rVV10 forces at displaced structures, for vibrations, in the DFT code (66 atoms): 1,544 s on 16 vCPUs (Intel Xeon).", "r²SCAN+rVV10 single point (66 atoms): 764 s on 16 vCPUs (Intel Xeon).", "rev-vdW-DF2 relaxation (66 atoms): 395 s on 8 vCPUs (Intel Xeon).", "rev-vdW-DF2 single point (66 atoms): 298 s on 8 vCPUs (AMD EPYC).", "vdW-DF2 relaxation (66 atoms): 443 s on 16 vCPUs (Intel Xeon).", "vdW-DF2 single point (66 atoms): 199 s on 8 vCPUs (AMD EPYC).", "RPBE relaxation (66 atoms): 401 s on 8 vCPUs (Intel Xeon).", "RPBE single point (66 atoms): 217 s on 8 vCPUs (AMD EPYC)."]}